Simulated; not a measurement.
{"formula": "Cs2LiTlBr6", "space_group": "Fm-3m", "property": "spin–orbit splittings at the band edges", "method": {"name": "r²SCAN with spin–orbit coupling", "program": "dft", "known_error": "In our tests on 11 semiconductors with no atom heavier than tellurium, r²SCAN's split-off energies were typically 5% under the measured ones (in Carrier and Wei, arXiv:cond-mat/0403409), while its gaps are usually too narrow, and its spin splittings have had only one test against measurement (Sakano et al., arXiv:1205.3005)."}, "notes": ["The bands, and so the gap, were made self-consistent with spin–orbit coupling, with no atom moved.", "The crystal has an inversion, which with time reversal keeps every level twofold, so no band's spins are split."], "caution": "Some of these results are doubtful; see the notes after them.", "structure": {"cell": {"a": 10.913}, "sites": [["Cs", "8c", 0.25, 0.25, 0.25], ["Li", "4a", 0, 0, 0], ["Tl", "4b", 0.5, 0.5, 0.5], ["Br", "24e", 0.2483, 0, 0]], "relaxed_in": "r²SCAN+rVV10", "starting_structure": "a calculated one from the Materials Project"}, "values": {"r²SCAN_gap_without_the_coupling_eV": 1.0, "r²SCAN_gap_with_the_coupling_eV": 0.92, "valence_top_at": "Γ", "conduction_bottom_at": "Γ", "valence_spin_splitting_meV": 0, "valence_spin_splitting_coefficient_α_eV_Å": 0, "conduction_spin_splitting_meV": 0, "conduction_spin_splitting_coefficient_α_eV_Å": 0}, "ground_state": {"method": "r²SCAN+rVV10", "program": "dft", "energy_above_hull_meV_per_atom": 5, "magnetic_order": "none"}, "notes_on_the_results": {"notes": ["Without the coupling, the valence edge at Γ is a threefold level. With it, the second pair of levels there lies under 1 meV lower than the first, and the third 288 meV lower. The closest fit to one threefold level has a split-off energy of 288 meV. That doesn't count as a value, since without the coupling another level lies 344 meV lower, and the coupling here may be strong enough to mingle the two.", "Without the coupling, the conduction edge isn't a threefold level that lies clear of the other bands, so it gets no split-off energy.", "The remaining notes are on the crystal's structure and ground state.", "At its size, the gap in r²SCAN+rVV10 is typically 20 to 40% too narrow, by our tests, and can be under half the real one."]}, "run_times": {"this_property": ["r²SCAN single point, 2 runs (10 atoms): 7 s (3×3×3 k-mesh) and 7 s (5×5×5 k-mesh) on 4 vCPUs (Intel Xeon).", "r²SCAN single point with band energies, 2 runs (10 atoms, 4×4×4 k-mesh): 8 s (bands at 2 k-points) and 14 s (bands at 32 k-points) on 4 vCPUs (Intel Xeon).", "r²SCAN+SOC single point with band energies (10 atoms, 4×4×4 k-mesh, with a search for the band edges over many further k-points): 4 s on 16 vCPUs (AMD EPYC).", "Together these used 3.5 vCPU-minutes."]}}